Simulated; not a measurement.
{"formula": "Fe3ZnSb12", "space_group": "R-3", "property": "altermagnetism and spin splitting", "method": {"name": "r²SCAN", "program": "dft", "known_error": "Its classing of a given order agreed with a second analysis for all 137 antiferromagnets in our tests, so it is as sure as the calculated order and structure."}, "notes": ["In the calculated order, spins are opposed in all of the Fe–Fe pairs at 4.65 Å and in none at 6.57 Å. The real crystal's pattern can be another.", "The values leave out spin–orbit coupling.", "The remaining notes are on the crystal's structure and ground state.", "r²SCAN puts the magnetic metals Cr, Fe and Co too low in energy beside many of their compounds, so one that has been made can seem unstable, most of all where that element is among its competing phases.", "r²SCAN can give a metal moments that are too large, or that the real one lacks, and can choose the wrong order."], "values": {"is_altermagnet": false, "largest_spin_moment_within_a_sphere_μB": 1.68}, "structure": {"cell": {"a": 13.139, "c": 8.063}, "sites": [["Fe", "9d", 0.5, 0, 0.5], ["Zn", "3b", 0, 0, 0.5], ["Sb", "18f", 0.0084, 0.1829, 0.3236], ["Sb", "18f", 0.0596, 0.7837, 0.1166]], "relaxed_in": "r²SCAN", "starting_structure": "a calculated one, made by putting other elements into a structure from the Materials Project or the Crystallography Open Database and relaxing it with the learned potential PET-OMat"}, "ground_state": {"method": "r²SCAN", "program": "dft", "energy_above_hull_meV_per_atom": 85, "magnetic_order": "antiferromagnetic"}, "notes_on_the_results": {"notes": ["It isn't an altermagnet, since a translation takes one spin's atoms to the other's, which makes the two spins' bands the same at every k-point. None of the orders that were searched is one."]}}